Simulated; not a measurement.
{"formula": "SrGa2Si2O8", "space_group": "C2/c", "property": "point defect", "of": {"defect": "Ga on Sr's site"}, "method": {"name": "r²SCAN supercell at one k-point, searched from several starting structures in PBEsol, corrected for its size, and set against HSE06's band edges", "program": "VASP 6.6.1, with our DFT code for the band edges and the permittivity, and pydefect 0.10.1 for the correction"}, "notes": ["Charges from +1 to −1 were calculated, in a supercell of 104 atoms whose images lie 11.8 Å apart. There, at one mean-value k-point, away from Γ, VASP relaxed 13 defect structures with PBEsol, and then, with r²SCAN, the best at each charge that the defect held. A relaxation stops, often at its first step in the second functional, once it is predicted to gain under 4 meV more in the first or 8 meV in the second, and that gain is counted. One that runs out of steps may have up to 50 meV left. The size correction (after Kumagai and Oba) uses a static permittivity of 5.7 to 10.9 by axis.", "The remaining notes are on the crystal's structure and ground state.", "A real form can lie above another if it is made at high pressure or temperature. DFT can also misrank two forms, as r²SCAN puts rutile above anatase, and hcp Co above bcc.", "The gap in r²SCAN is typically 20 to 30% too narrow, by our tests."], "caution": "Some of these results are doubtful; see the notes after them.", "structure": {"cell": {"a": 13.253, "b": 13.169, "c": 8.504, "beta": 99.93}, "sites": [["Sr", "8f", 0.1842, 0.2463, 0.1993], ["Ga", "8f", 0.0799, 0.3735, 0.5242], ["Ga", "8f", 0.1301, 0.0713, 0.8804], ["Si", "8f", 0.0792, 0.1396, 0.508], ["Si", "8f", 0.1444, 0.4215, 0.9021], ["O", "8f", 0.0439, 0.1339, 0.9973], ["O", "8f", 0.059, 0.3743, 0.9977], ["O", "8f", 0.1076, 0.2503, 0.4405], ["O", "8f", 0.1189, 0.0647, 0.3795], ["O", "8f", 0.1356, 0.4568, 0.392], ["O", "8f", 0.1414, 0.1267, 0.6884], ["O", "8f", 0.1474, 0.3712, 0.729], ["O", "8f", 0.2503, 0.3751, 0.0061]], "relaxed_in": "r²SCAN", "starting_structure": "a measured one from the Crystallography Open Database"}, "values": {"host_band_gap_eV": 5.86, "stable_charges": [1, -1], "transition_levels": [{"charges": "+1/-1", "above_valence_band_eV": 3.27, "below_conduction_band_eV": 2.6}], "formation_energy_with_fermi_level_at_valence_band_top_eV": {"+1": -0.46, "0": 2.98, "-1": 6.07}, "formation_energy_with_fermi_level_in_mid_gap_eV": 2.47, "growth_for_these_energies": {"favours_the_defect": "most", "chemical_potentials_from_elements_at_0_K_eV": {"Ga": -0.18, "Sr": -4.02}, "in_equilibrium_with": ["solid Ga₂O₃ from the Materials Project", "solid SiO₂ from the Materials Project", "solid GaO from our own calculations"]}, "opposite_growth": {"chemical_potentials_from_elements_at_0_K_eV": {"Ga": -3.57, "Sr": -6.1}, "in_equilibrium_with": ["O₂ gas at 1000 K and 1 bar", "solid Ga₂O₃ from the Materials Project", "solid SrSiO₃ from the Materials Project"], "adds_to_formation_energy_eV": 1.31}, "capture_of_a_carrier": {"charge_before": -1, "captures": "hole", "zero_phonon_line_eV": 3.09, "relaxation_energy_eV": 1.74, "mean_phonon_energy_meV": 41, "huang_rhys_factor": null, "classical_barrier_to_nonradiative_capture_eV": 0.26, "emission_peak_if_radiative_eV": 1.35, "emission_width_at_300_K_eV": 0.77}}, "ground_state": {"method": "r²SCAN", "program": "our DFT code", "energy_above_hull_meV_per_atom": 19, "magnetic_order": "none"}, "notes_on_the_results": {"notes": ["Aligned by the mean electrostatic potential, HSE06's valence-band top lies 0.83 eV below r²SCAN's, and its conduction-band bottom 0.37 eV above r²SCAN's, whose gap is 4.66 eV with the supercell's settings. Unless it is said below, a deep level stays put while those edges move, so its depth changes by that edge's shift.", "The level (+1/−1) takes more than one electron at once (negative U), and there the charge 0 lies 0.17 eV higher.", "At a charge of +1, it has 5 O at 1.90 to 2.08 Å, where Sr had 7 O at 2.44 to 2.88 Å (of which 3 O are now 3.87 to 4.23 Å away), and lies 1.3 Å off the site, and one O atom has moved 1.1 Å towards the defect's site. At a charge of −1, it has 4 O at 2.30 to 2.89 Å, where Sr had 7 O at 2.44 to 2.88 Å (of which 3 O are now 2.86 to 3.26 Å away).", "At a charge of −1 the defect can capture a hole from the valence-band top, which frees 3.09 eV. The atoms then move, by 11.5 amu^½ Å in mass-weighted distance, and give 1.74 eV to phonons, so the emission peaks at 1.35 eV. Of that relaxation, 0.41 eV is the correction for the cell's size, mostly for the ions' polarisation beyond it. The motion and its forces are only those within the cell. By the forces that set off that motion, the phonons' mean energy is 41 meV, and so the Huang–Rhys factor is 43. That makes the band 0.63 eV wide at half its height in the cold, and 0.77 eV at 300 K. The two states' parabolas cross 0.26 eV up, which is the classical barrier to capture without light. Any error in HSE06's gap passes into these energies. This capture is at the level (0/−1), 3.09 eV above the valence-band top and 2.77 eV below the conduction-band bottom. That isn't among the levels above, since the state at a charge of 0 misses being stable by 0.17 eV where it comes nearest. In that state, with one unpaired electron and 61% of the atoms' spin on one Ga, it has 5 O at 2.01 to 2.52 Å, where Sr had 7 O at 2.44 to 2.88 Å (of which 3 O are now 3.51 to 3.81 Å away), and lies 0.9 Å off the site, and one O atom has moved 0.8 Å towards the defect's site. Stiff modes rule the phonons' mean energy, and far softer ones the atoms' motion, so that Huang–Rhys factor can't be trusted. The hole is taken from its band's edge, though by this method it first traps itself in this crystal, by 1.06 eV, which would lower the zero-phonon line by as much. In our tests in GaN, this method's emission peaks were 0.15 to 0.9 eV too low.", "O₂ is taken as no richer than at 1000 K and 1 bar, and all else is at 0 K. With the Fermi level less than 0.46 eV above the valence-band top its energy is below zero, so it would form until it had pushed the Fermi level back.", "Only the nearest neighbours are listed, so longer bonds may be left out. HSE06 often makes so wide a gap too narrow, by a few tenths of an eV or, in the widest, by over 2 eV, so levels may lie further from one edge or both than is given, and one just inside the true gap may be missed. The edges' error also passes into the formation energies of charged states, and of those with a shallow or localised carrier.", "The remaining notes are on the crystal's structure and ground state.", "The crystal lies 19 meV per atom above another structure of this formula, one from the Materials Project in space group P2_1/c."], "on_the_method": {"known_error": "This sort of defect wasn't checked systematically, but donors' levels deeper than 0.1 eV were 0.4 eV from measured ones on average, and anion vacancies' 0.6 eV; formation energies were 0.5 eV off for Schottky and Frenkel pairs, nearly all in halides, and a like calculation of neutral oxygen vacancies was 0.8 eV off."}}, "run_times": {"this_property": ["Our DFT code, r²SCAN single point (52 atoms, 18 k-points): 10 s on 16 vCPUs (AMD EPYC).", "Our DFT code, HSE06 single point (52 atoms, 8 k-points): 2.1 min on 32 vCPUs (AMD EPYC).", "Our DFT code, r²SCAN single point with band energies (52 atoms, 36 k-points, bands at 4 k-points): 16 s on 16 vCPUs (AMD EPYC).", "Our DFT code, r²SCAN DFPT Γ-point phonons, permittivity and Born charges with their ground state (52 atoms, 18 k-points, further k-points of its own for the field's response): 3.8 min on 16 vCPUs (AMD EPYC).", "pydefect, finite-size charge corrections, 12 runs: 2 to 4 s each on 4 vCPUs (AMD EPYC), summing to 37 s.", "Its runs, timed or not, include those on the perfect crystal, and any on an element, but not those behind its hull of competing phases."]}}